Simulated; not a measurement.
{"formula": "Sr2YRhO6", "space_group": "P2_1/c", "property": "surface energy and work function", "of": {"face": "(0 0 1)", "terminations": ["O, with 2 Sr at 0.13 Å beneath it as cut", "2 O, with YRh at 0.30 Å beneath it as cut"]}, "method": {"name": "r²SCAN on a slab", "program": "dft", "known_error": "In our r²SCAN tests on four faces of Fe and Ni, work functions were 0.25 to 1.0 eV too low, and Fe's mean surface energy matched measurement; other magnets' are untested."}, "notes": ["The slab was started in the crystal's magnetic order, and no other was tried at the face.", "The surface stress is rough: in our test on one face of a metal, it went from 0.8 to 1.9 N/m with the mesh and the thickness.", "The moments are sizes, for each element's outermost atoms, however deep those lie. Each is within a sphere whose radius is about 0.4 of its atom's shortest bond, so a change in that bond at the face changes the value by that alone.", "The cut breaks 18.0 Sr–O (2.56 to 2.90 Å), 3.0 Rh–O (1.95 Å) and 3.0 Y–O (2.21 Å) bonds per nm², for the two new faces together.", "The slab's two sides differ, so its energy and stress are their means, and any pair of numbers is in the order of the terminations.", "The slab is bare and stoichiometric. A learned potential (PET-OMat) chose its cut and starting positions, from which r²SCAN relaxed it, with its middle held. A reconstruction may have been missed, and no other thickness was tried.", "The remaining notes are on the crystal's structure and ground state.", "Without a U, r²SCAN can turn an insulating oxide or halide with moments into a metal.", "r²SCAN can give a metal moments that are too large, or that the real one lacks, and can choose the wrong order."], "caution": "The crystal's structure or ground state is in some doubt; see the notes after the results.", "values": {"mean_surface_energy_J_per_m2": 1.15, "work_function_eV": [3.47, 4.36], "mean_tensile_surface_stress_averaged_over_directions_N_per_m": 0.4, "outer_atoms_move_out_from_slab_middle_A": [{"O": -0.01}, {"O": {"least": -0.33, "greatest": -0.02}}], "moment_within_spheres_of_topmost_atoms_μB": [{"Rh": 0.92}, {"Rh": 0.83}], "their_moment_within_spheres_in_the_crystal_μB": [{"Rh": 0.94}, {"Rh": 0.94}]}, "structure": {"cell": {"a": 5.766, "b": 5.789, "c": 9.951, "beta": 124.95}, "sites": [["Sr", "4e", 0.2585, 0.0329, 0.7512], ["Y", "2a", 0, 0, 0], ["Rh", "2d", 0.5, 0, 0.5], ["O", "4e", 0.1967, 0.0145, 0.2661], ["O", "4e", 0.2684, 0.7011, 0.0361], ["O", "4e", 0.339, 0.23, 0.0376]], "relaxed_in": "r²SCAN", "starting_structure": "a calculated one from the Alexandria database", "slab": {"atoms": 40, "thickness_A": 16.3, "surface_cell": {"a": 5.77, "b": 5.79, "gamma": 90.0}}}, "ground_state": {"method": "r²SCAN", "program": "dft", "energy_above_hull_meV_per_atom": 0, "magnetic_order": "ferromagnetic"}, "notes_on_the_results": {"notes": ["The remaining notes are on the crystal's structure and ground state.", "The ground state leaves out spin–orbit coupling, which is strong on Rh, and can change or remove the moments, and with them the order and any gap."]}, "run_times": {"this_property": ["The learned potential PET-OMat, first guess at the structure, which DFT may not use (20 atoms): 14 s on 4 vCPUs (AMD EPYC).", "The learned potential PET-OMat, screening and relaxations of candidate slabs, 3 runs (at most 96 atoms): from 76 s (1 face) to 6.5 min (14 faces) on 16 vCPUs, summing to 9.5 min.", "r²SCAN relaxation in a fixed cell, 3 runs (40 atoms, spin-polarised, cell with vacuum): from 94 s (35 k-points, 9 steps) to 2.9 min (49 k-points, 9 steps) on 16 vCPUs (AMD EPYC), summing to 6.7 min.", "r²SCAN single point, 6 runs (spin-polarised): from 38 s (20 atoms, 800 k-points) to 5.1 min (40 atoms, 70 k-points, cell with vacuum) on 16 vCPUs, summing to 12 min.", "r²SCAN single point with band energies (40 atoms, 70 k-points, bands at 29 k-points, spin-polarised, cell with vacuum): 10 min on 16 vCPUs (Intel Xeon).", "Together these used 10 vCPU-hours.", "These runs were for 3 cuts of its faces together."]}}